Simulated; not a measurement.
{"formula": "AgInO2", "space_group": "R-3m", "property": "point defect", "of": {"defect": "Sn on In's site"}, "method": {"name": "HSE06 supercell at one k-point, with the atoms held where r²SCAN left them after a search in PBEsol, and corrected for its size", "program": "VASP 6.6.1, with our DFT code for the band gap and the permittivities, and pydefect 0.10.1 for the correction", "known_error": "Twenty donors' levels were 0.13 eV from measured ones on average, but the eight deeper than 0.1 eV were 0.3 off and the worst 1.2."}, "notes": ["Charges from +1 to −1 were calculated, in a supercell of 64 atoms whose images lie 9.9 Å apart. There, at one k-point, VASP relaxed seven defect structures with PBEsol, and then, with r²SCAN, the best at each charge that the defect held. A relaxation stops, often at its first step in the second functional, once it is predicted to gain under 4 meV more in the first or 8 meV in the second, and that gain is counted. One that runs out of steps may have up to 50 meV left. The size correction (after Kumagai and Oba) uses a static permittivity of 7.4 to 9.0 by axis.", "A DX centre isn't ruled out, since the search has missed that deep state of charge −1 in other such donors. Only the nearest neighbours are listed, so longer bonds may be left out.", "A shallow level's depth isn't the hybrid's own, since the model takes its mass and permittivity from the study in r²SCAN.", "The remaining notes are on the crystal's structure and ground state.", "r²SCAN puts Cu's and Ag's filled d levels too high, so such a compound's gap is typically 0.8 to 1.5 eV too narrow, and can close."], "caution": "Some of these results are doubtful; see the notes after them.", "values": {"host_band_gap_eV": 1.62, "stable_charges": [1, 0], "transition_levels": [{"charges": "+1/0", "above_valence_band_eV": 1.56, "below_conduction_band_eV": 0.06, "kind": "shallow donor"}]}, "structure": {"cell": {"a": 3.284, "c": 18.951}, "sites": [["Ag", "3a", 0, 0, 0], ["In", "3b", 0, 0, 0.5], ["O", "6c", 0, 0, 0.11]], "relaxed_in": "r²SCAN", "starting_structure": "a measured one from the Crystallography Open Database"}, "ground_state": {"method": "r²SCAN", "program": "our DFT code", "energy_above_hull_meV_per_atom": 0, "magnetic_order": "none"}, "notes_on_the_results": {"notes": ["VASP then ran HSE06 on two of the defect's structures and on the perfect cell, with the atoms held. Those are the states that were stable in r²SCAN or might become so, and the hybrid hasn't tested any other charge. The valence-band top is the perfect cell's highest level, moved by r²SCAN's step from its k-point to the true top, and the gap of 1.6 eV is HSE06's by our DFT code.", "As the Fermi level rises through the gap, the defect's charge goes from +1 to 0. (+1/0) is shallow: no deeper state of its electron was found, and a hydrogen-like model with a calculated band mass of 0.32 free-electron masses binds it by roughly 0.062 eV. No negative state was found to be stable in the gap.", "Counting from the valence-band top, the study from r²SCAN's energies, in the same gap, has (+1/0) shallow, about 0.062 eV from its own band's edge by a hydrogen-like model.", "At a charge of +1, it has 6 O at 2.09 Å, where In had 6 O at 2.18 Å.", "In HSE06 some of the charge is in a band at a charge of 0, so that state is left out.", "These further numbers aren't settled. A state at a charge of 0 isn't counted, since some of the charge is in a band. If it is counted, then by HSE06's own states, at +1 and 0, (+1/0) lies 0.31 eV inside the conduction band. The energy of so spread an electron depends on the cell. At its one k-point, the perfect crystal's lowest empty level lies 0.73 eV above the conduction-band bottom, and the electron gains up to 0.14 eV by exchange with itself."]}, "run_times": {"this_property": ["Our DFT code, r²SCAN single point (4 atoms, 196 k-points): 3 s on 4 vCPUs (AMD EPYC).", "Our DFT code, HSE06 single point with band energies (4 atoms, 256 k-points, bands at 3 k-points): 82 s on 16 vCPUs (Intel Xeon).", "Our DFT code, r²SCAN single point with band energies (4 atoms, 432 k-points, bands at 4 k-points): 4 s on 4 vCPUs (Intel Xeon).", "Our DFT code, r²SCAN DFPT Γ-point phonons, permittivity and Born charges with their ground state (4 atoms, 256 k-points, 256-point k-mesh for the field's response in a reduced basis): 5.4 min on 4 vCPUs (Intel Xeon).", "pydefect, finite-size charge corrections, 7 runs: 2 to 3 s each on 4 vCPUs (AMD EPYC), summing to 15 s.", "Its runs, timed or not, include those on the perfect crystal, and the semilocal search for the defect's structures."]}}